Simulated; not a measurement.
{"formula": "Cs2Cr2USe6", "space_group": "C2/m", "property": "band gap", "method": {"name": "HSE06, without phonons or spin–orbit coupling", "program": "dft", "known_error": "We have no test on such magnets, and in our tests on four magnetic dioxides of actinides HSE06 missed the measured gap by 0.3 eV on average."}, "notes": ["Whether the gap is direct is judged in the zone of the magnetic cell, which is twice as large as the crystal's primitive cell and folds its bands.", "HSE06 can open a false gap in a magnetic chalcogenide, pnictide or intermetallic compound of V, Cr, Fe, Co or Ni that is really a metal, or make a real gap far too wide: in one of our tests three times the measured one.", "HSE06 with spin–orbit coupling isn't set up here for magnets.", "Spin–orbit coupling, which is left out, splits a partly filled f shell, and may change this gap markedly.", "The remaining notes are on the crystal's structure and ground state.", "A partly filled 5f shell has several states in r²SCAN, and a calculation can end in one that is up to 0.1 eV per atom above the lowest, with another gap and another ranking of the magnetic orders.", "The ground state's moments on uranium are the spins alone, without the orbital moments that spin–orbit coupling brings. The real moments on uranium, and their order, may be quite different, or they may vanish.", "r²SCAN puts the filled 5f levels of uranium too high and the empty ones too low, so the real gap may be much wider than r²SCAN's.", "The ground state's band edges weren't searched for again with spin–orbit coupling, so its gap with that may be too wide. The ground state's two gaps alone don't show whether spin–orbit coupling has inverted the bands.", "r²SCAN+rVV10 can choose the wrong magnetic order, or give one to a crystal that really has none."], "caution": "Some of these results are doubtful; see the notes after them.", "values": {"band_gap_eV": 1.75, "gap_type": "indirect", "least_direct_gap_eV": 1.93, "band_gap_with_spin_orbit_eV": null}, "structure": {"cell": {"a": 6.642, "b": 11.573, "c": 8.699, "beta": 103.66}, "sites": [["Cs", "4g", 0, 0.1626, 0], ["Cr", "4h", 0, 0.3338, 0.5], ["U", "2c", 0, 0, 0.5], ["Se", "4i", 0.3106, 0, 0.3236], ["Se", "8j", 0.2339, 0.1793, 0.6721]], "relaxed_in": "r²SCAN+rVV10", "starting_structure": "a calculated one from the Alexandria database"}, "ground_state": {"method": "r²SCAN+rVV10", "program": "dft", "energy_above_hull_meV_per_atom": 19, "band_gap_eV": 0.5, "band_gap_with_spin_orbit_eV": 0.27, "magnetic_order": "antiferromagnetic"}, "notes_on_the_results": {"notes": ["HSE06's state is the lower of two that were found with the d or f orbitals filled differently, by 3 meV per atom."]}, "run_times": {"this_property": ["HSE06 single point with band energies, with its SCF unconverged (22 atoms, 12 k-points, bands at 5 k-points, spin-polarised): 3.3 min on 32 vCPUs (Intel Xeon).", "HSE06 single point with band energies, 2 runs (22 atoms, 12 k-points, bands at 5 k-points, spin-polarised): 15 to 18 min each on 32 vCPUs (Intel Xeon).", "PBEsol+U single point, 2 runs (22 atoms, 9 k-points, spin-polarised): 75 s to 16 min each on 4 vCPUs (Intel Xeon).", "PBEsol+U search for the lowest filling of the orbitals (22 atoms, 9 k-points, spin-polarised, light settings): 12 min on 4 vCPUs (Intel Xeon).", "Together these used 21 vCPU-hours."]}}